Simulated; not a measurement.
{"formula": "La3Ag3Sb4", "space_group": "I-43d", "property": "electric field gradients and quadrupole couplings", "method": {"name": "r²SCAN+rVV10", "program": "dft", "known_error": "In our tests on 74 crystals, 83 quadrupole couplings of various elements lay typically 10% from the measured ones, and within 25% four times in five, though small ones can be far off."}, "notes": ["The gradients are for atoms at rest. Vzz is the tensor's principal value of largest size. A coupling is the size of eQVzz/h, for the isotope's tabulated quadrupole moment Q (Stone, IAEA, INDC(NDS)-0833, 2021).", "Spin–orbit coupling is left out, which can move the gradients at and beside Sb. In our tests it moved some heavy elements' by next to nothing, and Bi's in Bi₂Se₃ by over half.", "The remaining notes are on the crystal's structure and ground state.", "Without spin–orbit coupling, a narrow gap in r²SCAN+rVV10 of a compound of Sb, Te, Hg or Tl can be too wide as well as too narrow.", "With spin–orbit coupling a gap in r²SCAN+rVV10 is usually too narrow, so it needn't be nearer the real one than the gap without."], "caution": "The crystal's structure or ground state is in some doubt; see the notes after the results.", "structure": {"cell": {"a": 10.175}, "sites": [["La", "12a", 0.375, 0, 0.25], ["Ag", "12b", 0.875, 0, 0.25], ["Sb", "16c", 0.0824, 0.0824, 0.0824]], "relaxed_in": "r²SCAN+rVV10", "starting_structure": "a calculated one from the Alexandria database"}, "values": {"sites": {"La": {"Vzz_1e21_V_per_m2": 3.03, "asymmetry": 0.0, "isotope": "139La", "quadrupole_coupling_size_MHz": 15.1, "highest_NQR_line_MHz": 3.23}, "Ag": {"Vzz_1e21_V_per_m2": -2.58, "asymmetry": 0.0}, "Sb": {"Vzz_1e21_V_per_m2": -17.5, "asymmetry": 0.0, "Vzz_axis": "along ⟨111⟩", "isotope": "121Sb", "quadrupole_coupling_size_MHz": 230, "highest_NQR_line_MHz": 69.1}}}, "ground_state": {"method": "r²SCAN+rVV10", "program": "dft", "energy_above_hull_meV_per_atom": 44, "magnetic_order": "none"}, "notes_on_the_results": {"notes": ["Among the atoms of Sb, Vzz lies along 4 different directions.", "By Löwdin's projections, Sb's p orbital along the axis of Vzz holds 1.37 electrons, and the two across it 1.24 each on average. These counts move charge from anions to cations, so they compare only between sites with like neighbours, and to about 0.03 electron. In our tests an imbalance of under 0.2 electron followed the gradient poorly.", "The remaining notes are on the crystal's structure and ground state.", "The ground state's band edges weren't searched for again with spin–orbit coupling, so its gap with that may be too wide."]}, "run_times": {"this_property": ["r²SCAN+rVV10 single point with electric field gradients (20 atoms, 5×5×5 k-mesh): 36 s on 4 vCPUs (AMD EPYC).", "r²SCAN+rVV10 single point (20 atoms, 5×5×5 k-mesh): 62 s on 4 vCPUs (AMD EPYC).", "Together these used 6.5 vCPU-minutes."]}}